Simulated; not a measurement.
{"formula": "BaSr5Te6", "space_group": "C2/m", "property": "Raman spectrum", "method": {"name": "harmonic modes at Γ, from force constants by displacements in r²SCAN+rVV10, and Born charges and Raman tensors by perturbation theory in r²SCAN, with Placzek's formula for a powder's areas at 532 nm and 300 K, off resonance", "program": "The DFT code, with our own scripts for the modes, their symmetries and their areas", "known_error": "In our tests on 40 insulators, half of 110 measured Raman lines were met within 1.4%, and nine in ten within 7%; the line of largest area was the one that is measured strongest in 8 of 10 crystals (whose spectra we took from memory), and no efficiency was set against a measured one."}, "notes": ["Strongest means of largest area. Widths aren't calculated, and a narrow line may stand taller.", "Only a few kinds of bond are examined in naming a mode's motion, so it may also stretch others.", "The values leave out spin–orbit coupling.", "The remaining notes are on the crystal's structure and ground state.", "The gap in r²SCAN+rVV10 is typically 20 to 30% too narrow, by our tests.", "With spin–orbit coupling a gap in r²SCAN+rVV10 is usually too narrow, so it needn't be nearer the real one than the gap without."], "caution": "Some of these results are doubtful; see the notes after them.", "structure": {"cell": {"a": 8.24, "b": 14.271, "c": 8.238, "beta": 109.49}, "sites": [["Ba", "2a", 0, 0, 0], ["Sr", "2d", 0, 0.5, 0.5], ["Sr", "4g", 0, 0.3328, 0], ["Sr", "4h", 0, 0.1651, 0.5], ["Te", "4i", 0.2562, 0, 0.746], ["Te", "8j", 0.2446, 0.3296, 0.7455]], "relaxed_in": "r²SCAN+rVV10", "starting_structure": "a calculated one from the Alexandria database"}, "values": {"lines_allowed_by_symmetry": 15, "strongest_line_cm-1": 71, "strongest_line_percent_of_area": 21, "strongest_line_efficiency_1e-9_per_cm_per_sr": 5.0, "total_efficiency_1e-9_per_cm_per_sr": 24, "lines": [{"frequency_cm-1": 66, "symmetry": "Bg", "area_percent_of_strongest": 36, "kinetic_energy_and_motion": "Te 60%, Sr 40%"}, {"frequency_cm-1": 71, "symmetry": "Ag", "area_percent_of_strongest": 100, "kinetic_energy_and_motion": "Te 63%, Sr 37%"}, {"frequency_cm-1": 71, "symmetry": "Bg", "area_percent_of_strongest": 15, "kinetic_energy_and_motion": "Te 62%, Sr 38%"}, {"frequency_cm-1": 75, "symmetry": "Bg", "area_percent_of_strongest": 15, "kinetic_energy_and_motion": "Te 67%, Sr 33%"}, {"frequency_cm-1": 85, "symmetry": "Ag", "area_percent_of_strongest": 31, "kinetic_energy_and_motion": "Te 98%"}, {"frequency_cm-1": 87, "symmetry": "Bg", "area_percent_of_strongest": 26, "kinetic_energy_and_motion": "Te 92%"}, {"frequency_cm-1": 95, "symmetry": "Ag", "area_percent_of_strongest": 42, "kinetic_energy_and_motion": "Te 87%"}, {"frequency_cm-1": 100, "symmetry": "Ag", "area_percent_of_strongest": 35, "kinetic_energy_and_motion": "Te 95%"}, {"frequency_cm-1": 104, "symmetry": "Bg", "area_percent_of_strongest": 10, "kinetic_energy_and_motion": "Sr 74%, Te 26%; stretches Sr–Te"}, {"frequency_cm-1": 108, "symmetry": "Ag", "area_percent_of_strongest": 64, "kinetic_energy_and_motion": "Te 97%"}, {"frequency_cm-1": 110, "symmetry": "Bg", "area_percent_of_strongest": "<1", "kinetic_energy_and_motion": "Sr 67%, Te 33%; stretches Sr–Te"}, {"frequency_cm-1": 120, "symmetry": "Ag", "area_percent_of_strongest": 21, "kinetic_energy_and_motion": "Sr 63%, Te 37%; stretches Sr–Te"}, {"frequency_cm-1": 120, "symmetry": "Bg", "area_percent_of_strongest": 12, "kinetic_energy_and_motion": "Sr 60%, Te 40%; stretches Sr–Te"}, {"frequency_cm-1": 128, "symmetry": "Bg", "area_percent_of_strongest": 20, "kinetic_energy_and_motion": "Sr 79%, Te 21%; stretches Sr–Te"}, {"frequency_cm-1": 129, "symmetry": "Ag", "area_percent_of_strongest": 46, "kinetic_energy_and_motion": "Sr 77%, Te 23%; stretches Sr–Te"}], "optical_modes_by_where_symmetry_allows_them": {"Raman": "7Ag + 8Bg", "infrared": "7Au + 11Bu"}, "mean_electronic_permittivity": 5.38}, "ground_state": {"method": "r²SCAN+rVV10", "program": "dft", "energy_above_hull_meV_per_atom": 7, "magnetic_order": "none"}, "notes_on_the_results": {"notes": ["In the vibration at 71 cm⁻¹, with the largest move of an atom taken as 0.1 Å, the first-order changes of length include −0.03 to +0.03 Å for Sr–Te (3.30 to 3.37 Å long, and changing most at 3.37) and −0.03 to +0.02 Å for Ba–Te (3.43 Å long).", "For the three strongest lines, the sites with at least 15% of the kinetic energy are: Te1 (43%), Sr2 (20%), Te2 (20%) and Sr3 (17%) in the Ag line at 71 cm⁻¹; Te1 (52%) and Te2 (44%) in the Ag line at 108 cm⁻¹; Sr3 (65%) and Te2 (21%) in the Ag line at 129 cm⁻¹. An element's sites are numbered in the structure's order.", "With a least direct gap of only 2.57 eV in r²SCAN+rVV10, the Raman strengths are rough, and in our test a gap of 1.2 eV gave ZnO the wrong strongest line. They grow fast as a gap narrows, so any error in the gap shows in them, and a laser of 2.33 eV that is near the real gap, or above it, gives other strengths, by resonance.", "A separate calculation of its harmonic spectrum, by frozen waves, found no imaginary mode at its own wavevectors."]}, "run_times": {"this_property": ["r²SCAN+rVV10 finite-difference Γ-point phonons with their ground state (12 atoms, 36 k-points): 1.9 min on 16 vCPUs (AMD EPYC).", "r²SCAN DFPT permittivity and Born charges with their ground state (12 atoms, 36 k-points, further k-points of its own for the field's response): 65 s on 16 vCPUs (AMD EPYC).", "r²SCAN DFPT Raman tensors and χ⁽²⁾ with their ground state (12 atoms, 3×3×3 k-mesh, 4×4×4 k-mesh for the density and further k-points of its own for the field's response): 8.6 min on 16 vCPUs (Intel Xeon).", "Together these used 3.1 vCPU-hours."]}}